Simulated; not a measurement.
{"formula": "HfZrNi", "space_group": "Cm", "property": "orbital make-up of the electronic states", "method": {"name": "r²SCAN, with Löwdin's projections of the states", "program": "our DFT code", "known_error": "In our tests on 61 crystals, our DFT code and VASP agreed within 0.05 eV on a centre and 1 point on a share nine times in ten, but another choice of orbitals often changes a share by 10 to 60% of itself, and typically moves a centre by 0.1 eV, or by 0.3 for an early metal's d and 0.7 for a metal's p."}, "notes": ["Our DFT code projects the states on free atoms' orbitals, made orthogonal by Löwdin's method, and our own script averages over energy, so counts and shares are approximate.", "A shell's centre is the mean energy of the middle 80% of its filled states, over all its element's atoms, and its marks are the means around their 10% and 90% points. Its count includes its share of the bonds, so a formally empty shell has one too.", "Energies are from the Fermi level, and states are counted down to −12 eV, or −17 for Hf 5d and Zr 4d. A shell may have gaps between its marks, so its centre is a mean and needn't be a level. Weight in a distant band can pull a mark far out, and the centre too.", "Densities of states are of both spins, and are converged to about 5%, except beside narrow peaks and in dips. Those at the Fermi level are averaged over about 0.1 eV, so beside a steep edge they take in its tail.", "The rest of the states lies in shells that aren't named, such as most elements' outer s, or in no orbital, as between the atoms. Most metals' empty p shells aren't projected on, so their neighbours' counts and shares take in part of that weight.", "These states are calculated without spin–orbit coupling, which would split Hf 5d."], "values": {"filled_shells": {"Hf 5d": {"electrons_per_atom": 3.1, "centre_eV": -1.86, "lower_mark_eV": -3.8, "upper_mark_eV": -0.3}, "Zr 4d": {"electrons_per_atom": 3.2, "centre_eV": -1.79, "lower_mark_eV": -3.8, "upper_mark_eV": -0.3}, "Ni 3d": {"electrons_per_atom": 8.8, "centre_eV": -2.47, "lower_mark_eV": -3.4, "upper_mark_eV": -1.3}}, "states_at_the_fermi_level_per_eV_per_atom": 0.91, "mean_states_per_eV_per_atom_in_ranges_from_the_fermi_level": {"−1.5 to 0 eV": 1.0, "−0.3 to 0 eV": 0.9, "0 to 0.3 eV": 0.93, "0 to 1.5 eV": 0.93}, "shares_at_the_fermi_level_percent": {"Zr 4d": 35, "Hf 5d": 32, "Ni 3d": 14, "the rest": 20}, "states_at_the_fermi_level_per_eV_per_atom_of_its_element": {"Hf 5d": 0.87, "Zr 4d": 0.95, "Ni 3d": 0.39}}, "structure": {"cell": {"a": 10.546, "b": 3.23, "c": 7.842, "beta": 123.94}, "sites": [["Hf", "2a", 0, 0, 0], ["Hf", "2a", 0.4172, 0, 0.2846], ["Zr", "2a", 0.1554, 0, 0.7139], ["Zr", "2a", 0.7397, 0, 0.4229], ["Ni", "2a", 0.4425, 0, 0.7002], ["Ni", "2a", 0.7133, 0, 0.0155]], "relaxed_in": "r²SCAN", "starting_structure": "a calculated one from the Alexandria database"}, "ground_state": {"method": "r²SCAN", "program": "our DFT code", "energy_above_hull_meV_per_atom": 40, "magnetic_order": "none"}, "notes_on_the_results": {"notes": ["Within 1.5 eV of the Fermi level the density of states, per eV and atom and averaged over about 0.1 eV, is highest (1.20) at −0.60 eV. Within 1.5 eV of the Fermi level it is lowest (0.69) at +0.50 eV.", "The remaining notes are on the crystal's structure and ground state.", "Another structure of this formula, one from Alexandria in space group Fmmm, lies 21 meV per atom below the crystal."]}, "run_times": {"this_property": ["Our DFT code, r²SCAN single point with density of states (6 atoms, 12×12×12 k-mesh, 22×22×22 k-mesh for the density of states): 4.2 min on 16 vCPUs (Intel Xeon)."]}}